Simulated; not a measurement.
{"film": "amorphous InGaZnO₄ of low density (4.75 g/cm³)", "defect": "an oxygen vacancy", "method": "Plane-wave PAW DFT in VASP 6.6.1, with the potentials In_d, Ga_d_GW, Zn, O and H, at 450 eV, in a periodic amorphous cell of about 72 metal atoms, made self-consistent at the one k-point (¼, ¼, ¼). Each run begins with a rough one in PBEsol, which in a charged cell gives a BRMIX warning, as it starts from neutral atoms. Every run is a single point at a structure that r²SCAN relaxed in our DFT code, in a cell that a learned potential had quenched. A defect's structure is a minimum from a search about one site. It needn't be the lowest there, nor its charge the stable one. The cell has one defect for about 100 O, and a uniform background cancels any charge. Its O are matched to the perfect film's by the least movement, which also names any vacant site, and a distance from the defect is from the nearest of that site and its H. r²SCAN and LAK are meta-GGAs, and HSE06 is a screened hybrid. A quadrupole coupling, as NMR sees it, is C_Q = eQV_zz/h, where V_zz is the largest principal value in size of the electric field gradient at the nucleus, with the atoms at rest and no spin. η is that tensor's asymmetry, from 0 to 1, and near 1 the sign of C_Q means little. Q is 2.85783 for ²H, −25.58 for ¹⁷O, 772 for ¹¹⁵In, 107 for ⁷¹Ga and 122 for ⁶⁷Zn, in mb (Pyykkö, Mol. Phys. 116, 1328, 2018), the last good to 8%. The cores are frozen, so their polarisation is left out. The atoms described are any H, any hydroxyl's O, the nearest metal to any H on metal and, where electrons are trapped, the nearby metal or pair of metals whose spheres gain most s electrons in r²SCAN. Beside an H, those must also match the metals that hold the electrons in our DFT code. If that leaves no O or no metal, the most changed one is added, which is that within 4 Å whose 1s level the defect moves most, up or down. In, Ga and Zn count as bonded to O within 2.65, 2.35 and 2.5 Å, and to H within 2.45, 2.2 and 2.25, and H to O within 1.3.", "film's_making": "The film is modelled by 8 cubic, periodic and stoichiometric cells of 168 atoms, with no surface and no hydrogen of their own. A learned potential cooled each from a melt, at 10 K/ps from 1,900 to 700 K, in a swollen box that it then released, which left it less dense, with wider voids. r²SCAN relaxed the cells to zero pressure, though a cube keeps a shear stress of about 1 GPa, and aged them: it put a vacancy (neutral, and +2) or a proton at each O, or a hydride beside each metal atom, relaxed, undid that and relaxed again, and kept any form that was over 0.04 eV lower with no O–O or metal–metal bond. A wider search can still find lower ones. A sputtered or ALD film isn't made so, and its structure may differ.", "known_errors": "Against PySCF's r²SCAN with all electrons in 11 small molecules, the gradients at In, Ga and Zn were on average 10 to 12% too small with the usual potentials, and 2 to 4% with semicore ones, which free the next s and p shells. With either they were about 4% too small at O, and 3% too large at H. In four cells of amorphous InGaZnO₄, semicore potentials raised In's by 10%, Ga's by 9% and Zn's by 4%. No value here is corrected for that. In five defects' cells with the usual potentials, a cutoff of 600 eV or four k-points moved an element's in r²SCAN by under 1% on average. No larger cell was tried, and no second code has repeated a film.", "lab_check": "Against seven measured couplings of Zn, Ga and O in crystalline oxides and hydroxides, r²SCAN's median miss was 20%, which misses our bar of 15%, LAK's 20% and HSE06's 18%. r²SCAN's were 20 to 26% too small at three Ga, 43% at the one Zn, and up to 17% too large at three O. With semicore potentials, which we tried afterwards, its median miss was 18%. We found none at In or H, or in a film.", "series": "Quadrupole couplings: oxygen vacancies in amorphous InGaZnO₄ of low density (4.75 g/cm³)", "cell": {"name": "cell 8, site 141", "atoms_with_no_defect": "In24 Ga24 Zn24 O96", "side_Å": 13.98, "film's_density_g/cm³": 4.75}, "charge": "+2", "metals_about_the_vacant_site_in_the_perfect_film": "In2Ga", "atoms_within_4_Å_of_the_defect_or_described_below,_by_their_numbers_in_this_cell,_xyz_in_Å": "the vacant site: 0.00 0.00 0.00; Ga 35: -1.15 0.51 1.19; O 107: 0.67 0.03 1.67; O 164: -1.67 0.54 -0.53; In 0: -0.75 -0.17 -2.42; O 159: 1.25 0.00 -2.31; In 3: 2.33 -1.12 0.88; O 111: -1.85 -0.93 2.13; Zn 67: 0.95 1.92 2.28; O 81: -1.00 2.12 2.07; O 138: 3.17 0.39 -0.29; O 105: -0.17 -2.20 -2.53; In 2: -0.09 -1.61 3.00; O 79: 1.26 -2.67 1.83; O 127: 2.36 -2.41 -0.81; Ga 40: 1.69 -1.84 -2.42; Ga 44: -2.85 1.29 -1.84; O 140: -1.43 1.87 -2.87; In 22: 2.68 1.46 -2.25; O 161: 2.25 2.85 1.28; O 163: -2.81 -0.40 -2.73", "nuclei": [{"nucleus": "¹⁷O of atom 107", "is": "the most changed O within 4 Å", "neighbours_(and_how_many_O_each_metal_has)": "Ga at 1.94 Å (4 O), Zn at 2.00 Å (4 O), In at 2.17 Å (5 O), In at 2.25 Å (5 O)", "from_the_defect_Å": 1.8, "in_the_perfect_film": "Zn at 1.96 Å (4 O), In at 2.17 Å (5 O), In at 2.18 Å (6 O), In at 2.27 Å (5 O)", "moved_from_there_Å": 1.24, "in_the_perfect_film_in_r²SCAN": {"C_Q_MHz": 2.52, "η": 0.37}, "C_Q_MHz": {"r²SCAN": -2.26, "LAK": -2.1, "HSE06": -2.41}, "η": {"r²SCAN": 0.25, "LAK": 0.23, "HSE06": 0.29}}, {"nucleus": "⁷¹Ga of atom 35", "is": "the most changed metal within 4 Å", "neighbours": "O at 1.79, 1.85, 1.86 and 1.94 Å; nearest metal Zn at 2.76 Å", "from_the_defect_Å": 1.73, "in_the_perfect_film": "O at 1.83, 1.83, 1.85 and 1.88 Å; nearest metal Zn at 2.99 Å", "moved_from_there_Å": 0.13, "in_the_perfect_film_in_r²SCAN": {"C_Q_MHz": -11.3, "η": 0.14}, "C_Q_MHz": {"r²SCAN": 24.6, "LAK": 24.6, "HSE06": 25.5}, "η": {"r²SCAN": 0.46, "LAK": 0.46, "HSE06": 0.47}}], "other_atoms_within_4_Å": {"columns": "the atom (and its neighbours), its distance from the defect in Å, C_Q in MHz in the perfect film in r²SCAN, the same here in r²SCAN, LAK and HSE06, and η here in r²SCAN", "rows": ["O 164 (InGa2) 1.83 5.75 5.77 5.34 5.98 0.75", "In 0 (5 O) 2.54 -270 400 395 423 0.82", "O 159 (In2Ga) 2.63 4.61 5.26 4.71 5.54 0.34", "In 3 (5 O, was 6 O) 2.73 287 294 291 310 0.72", "O 111 (InGaZn) 2.97 5.37 4.61 4.21 4.81 0.54", "Zn 67 (4 O) 3.13 14.2 22.3 22.5 22.6 0.41", "O 81 (Ga2Zn) 3.13 5.44 5.49 5.07 5.65 0.90", "O 138 (In2GaZn) 3.20 -1.52 -2.06 -1.83 -2.26 0.58", "O 105 (InGa2) 3.36 5.28 5.20 4.70 5.43 0.52", "In 2 (5 O) 3.41 -110 -176 -173 -188 0.72", "O 79 (In3) 3.47 4.48 4.06 3.64 4.36 0.55", "O 127 (In2Ga) 3.47 5.11 4.01 3.79 4.21 0.68", "Ga 40 (4 O) 3.48 19.5 19.6 19.8 20.1 0.73", "Ga 44 (4 O) 3.63 -19.4 -28.2 -28.3 -29.8 0.23", "O 140 (InGaZn) 3.71 5.86 6.16 5.72 6.32 0.65", "In 22 (5 O) 3.79 190 198 196 209 0.80", "O 161 (GaZn2) 3.85 3.64 4.35 4.01 4.50 0.29", "O 163 (In2Ga) 3.94 5.48 4.46 4.12 4.58 0.66"]}, "run_times": ["r²SCAN ground state, with core levels and field gradients, in VASP, 2 runs (167 to 168 atoms): 863 to 868 s each on 16 vCPUs (AMD EPYC).", "LAK ground state, with core levels and field gradients, in VASP (167 atoms): 1,340 s on 16 vCPUs (Intel Xeon).", "HSE06 ground state, with core levels and field gradients, in VASP (167 atoms): 2,648 s on 16 vCPUs (AMD EPYC)."]}